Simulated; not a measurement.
{"formula": "CsCdP3O9", "space_group": "Pnma", "property": "point defect", "of": {"defect": "Cd on Cs's site"}, "method": {"name": "r²SCAN supercell at one k-point, searched from several starting structures in PBEsol, relaxed in VASP, given its energies by single points in our DFT code, corrected for its size, and set against HSE06's band edges", "program": "VASP 6.6.1 for the supercells' structures, with our DFT code for their energies, our DFT code for the band edges and the permittivity, and pydefect 0.10.1 for the correction", "known_error": "This sort of defect wasn't checked systematically, but donors' levels deeper than 0.1 eV were 0.4 eV from measured ones on average, and anion vacancies' 0.6 eV; formation energies were 0.5 eV off for Schottky and Frenkel pairs, nearly all in halides, and a like calculation of neutral oxygen vacancies was 0.8 eV off. All those tests but the oxygen vacancies' had VASP's energies for the supercells, and not our DFT code's. The cells weren't relaxed again in our DFT code, which would usually change the energies only slightly. A capture's relaxation and emission peak are more sensitive to that."}, "notes": ["Charges from +1 to −1 were calculated, in a supercell of 112 atoms whose images lie 12.2 Å apart. There, at one mean-value k-point, away from Γ, VASP relaxed twelve defect structures with PBEsol, and then, with r²SCAN, the best at each charge that the defect held. A relaxation stops, often at its first step in the second functional, once it is predicted to gain under 4 meV more in the first or 8 meV in the second, and that gain is counted. One that runs out of steps may have up to 50 meV left. The size correction (after Kumagai and Oba) uses a static permittivity of 5.2 to 6.8 by axis.", "The remaining notes are on the crystal's structure and ground state.", "The gap in r²SCAN is typically 20 to 30% too narrow, by our tests."], "caution": "Some of these results are doubtful; see the notes after them.", "structure": {"cell": {"a": 9.622, "b": 7.533, "c": 12.69}, "sites": [["Cs", "4c", 0.1141, 0.25, 0.0838], ["Cd", "4c", 0.4857, 0.25, 0.7212], ["P", "4c", 0.2042, 0.25, 0.5412], ["P", "8d", 0.2479, 0.0517, 0.3506], ["O", "4c", 0.0966, 0.25, 0.6237], ["O", "4c", 0.293, 0.25, 0.3159], ["O", "4c", 0.3553, 0.25, 0.5681], ["O", "8d", 0.121, 0.049, 0.8679], ["O", "8d", 0.1431, 0.5143, 0.2744], ["O", "8d", 0.1735, 0.0852, 0.4624]], "relaxed_in": "r²SCAN", "starting_structure": "a measured one from the Crystallography Open Database"}, "values": {"host_band_gap_eV": 6.42, "stable_charges": [1, 0, -1], "transition_levels": [{"charges": "+1/0", "above_valence_band_eV": 3.83, "below_conduction_band_eV": 2.59}, {"charges": "0/-1", "above_valence_band_eV": 4.37, "below_conduction_band_eV": 2.06}], "formation_energy_with_fermi_level_at_valence_band_top_eV": {"+1": -1.93, "0": 1.91, "-1": 6.27}, "formation_energy_with_fermi_level_in_mid_gap_eV": 1.28, "growth_for_these_energies": {"favours_the_defect": "most", "chemical_potentials_from_elements_at_0_K_eV": {"Cd": -0.68, "Cs": -3.01}, "in_equilibrium_with": ["solid CdP₂O₆ from the Materials Project", "solid CdP₄ from the Materials Project", "solid Cd₂P₂O₇ from the Materials Project"]}, "opposite_growth": {"chemical_potentials_from_elements_at_0_K_eV": {"Cd": -3.68, "Cs": -4.21}, "in_equilibrium_with": ["O₂ gas at 1000 K and 1 bar", "solid CsPO₃ from the Materials Project", "solid Cs₂P₄O₁₁ from our own calculations"], "adds_to_formation_energy_eV": 1.8}, "unpaired_electrons": {"+1": 0, "0": 1, "-1": 0}, "capture_of_a_carrier": {"charge_before": 0, "captures": "hole", "zero_phonon_line_eV": 3.83, "relaxation_energy_eV": 1.89, "mean_phonon_energy_meV": 40, "huang_rhys_factor": 46.9, "classical_barrier_to_nonradiative_capture_eV": 0.5, "emission_peak_if_radiative_eV": 1.94, "emission_width_at_300_K_eV": 0.8}}, "ground_state": {"method": "r²SCAN", "program": "our DFT code", "energy_above_hull_meV_per_atom": 0, "magnetic_order": "none"}, "notes_on_the_results": {"notes": ["Aligned by the mean electrostatic potential, HSE06's valence-band top lies 0.84 eV below r²SCAN's, and its conduction-band bottom 0.32 eV above r²SCAN's, whose gap is 5.26 eV with the supercell's settings. Unless it is said below, a deep level stays put while those edges move, so its depth changes by that edge's shift.", "The formation energies and levels are from single points in our DFT code with r²SCAN, at the same k-point, on the structures that VASP relaxed: the perfect cell's and the defect's at charges of +1, 0 and −1. The elements' energies are our DFT code's too, as the chemical potentials are. The structures, the spins, the orbitals that decide which states count and the relaxation that follows a capture are VASP's. So are r²SCAN's own gap and band edges above, and the energy by which the perfect crystal traps a carrier, which therefore compares only roughly with the energies here.", "At a charge of +1, it has 6 O at 2.28 to 3.51 Å, where Cs had 13 O at 3.13 to 3.78 Å (of which 7 O are now 3.82 to 4.51 Å away), and lies 1.1 Å off the site, and 4 O atoms have moved 0.7 to 0.8 Å off their sites. At a charge of 0, with one unpaired electron and 74% of the atoms' spin on one Cd, it has 10 O at 2.44 to 3.93 Å, where Cs had 13 O at 3.13 to 3.78 Å (of which 3 O are now 3.64 to 4.13 Å away), and lies 0.7 Å off the site. At a charge of −1, it has 13 O at 3.20 to 3.91 Å and 4 P at 3.88 Å, where Cs had 13 O at 3.13 to 3.78 Å and 4 P at 3.92 to 3.96 Å, and lies 0.3 Å off the site.", "At a charge of 0 the defect can capture a hole from the valence-band top, which frees 3.83 eV. The atoms then move, by 8.8 amu^½ Å in mass-weighted distance, and give 1.89 eV to phonons, so the emission peaks at 1.94 eV. Of that relaxation, 0.40 eV is the correction for the cell's size, mostly for the ions' polarisation beyond it. The motion and its forces are only those within the cell. By the forces that set off that motion, the phonons' mean energy is 40 meV, and so the Huang–Rhys factor is 47. That makes the band 0.65 eV wide at half its height in the cold, and 0.80 eV at 300 K. The two states' parabolas cross 0.50 eV up, which is the classical barrier to capture without light. Any error in HSE06's gap passes into these energies. Stiff modes rule the phonons' mean energy, so the Huang–Rhys factor is a lower bound. The hole is taken from its band's edge, though by this method it first traps itself in this crystal, by 0.93 eV, which would lower the zero-phonon line by as much. In our tests in GaN, this method's emission peaks were 0.15 to 0.9 eV too low.", "O₂ is taken as no richer than at 1000 K and 1 bar, and all else is at 0 K. With the Fermi level less than 1.93 eV above the valence-band top, or less than 0.15 eV below the conduction-band bottom, its energy is below zero, so it would form until it had pushed the Fermi level back.", "Only the nearest neighbours are listed, so longer bonds may be left out. HSE06 often makes so wide a gap too narrow, by a few tenths of an eV or, in the widest, by over 2 eV, so levels may lie further from one edge or both than is given, and one just inside the true gap may be missed. The edges' error also passes into the formation energies of charged states, and of those with a shallow or localised carrier."]}, "run_times": {"this_property": ["Our DFT code, r²SCAN single point (56 atoms, 12 k-points): 29 s on 4 vCPUs (AMD EPYC).", "Our DFT code, HSE06 single point with band energies (56 atoms, 8 k-points, bands at 1 k-point): 3.2 min on 32 vCPUs (AMD EPYC).", "Our DFT code, r²SCAN single point with band energies (56 atoms, 24 k-points, bands at 4 k-points): 18 s on 16 vCPUs (AMD EPYC).", "Our DFT code, r²SCAN DFPT Γ-point phonons, permittivity and Born charges with their ground state (56 atoms, 12 k-points, further k-points of its own for the field's response): 4.2 min on 16 vCPUs (AMD EPYC).", "pydefect, finite-size charge corrections, 13 runs: 2 to 4 s each on 4 vCPUs (AMD EPYC), summing to 38 s.", "Our DFT code, r²SCAN single point, 4 runs (112 atoms, 1 k-point): from 69 s (charged cell) to 4.2 min (spin-polarised) on 4 vCPUs (Intel Xeon), summing to 10 min.", "Its runs, timed or not, include those on the perfect crystal, and any on an element, but not those behind its hull of competing phases."]}}